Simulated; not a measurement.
{"formula": "CrVWO6", "space_group": "P-31c", "property": "Bader charges", "method": {"name": "r²SCAN+U (U = 1 eV on Cr, 1 eV on V and 3 eV on W), with Bader's analysis of the density", "program": "our DFT code", "known_error": "In our tests on over 100 crystals, our DFT code's and VASP's mean charges of an element differed by 0.01 e in the median, and by about 0.3 e at most, in perchlorates, where our DFT code's match a calculation with all the electrons."}, "notes": ["A Bader charge is not an oxidation state: in a salt it's usually smaller, and in an alloy it also counts how the atoms share the space.", "Our own script averages the atoms' charges, and gives any maximum of the density on a bond between two like atoms of a non-metal or metalloid to those atoms.", "The values leave out spin–orbit coupling.", "The remaining notes are on the crystal's structure and ground state.", "In our tests on oxides, the gap in r²SCAN with a U missed measured ones by 0.5 eV on average, and was about as often too wide as too narrow.", "r²SCAN+U can choose the wrong magnetic order, or give one to a crystal that really has none."], "values": {"mean_charges_e": {"Cr": 1.86, "V": 2.05, "W": 3.19, "O": -1.18}, "mean_basin_volumes_Å3": {"Cr": 7.6, "V": 8.1, "W": 8.4, "O": 11.7}}, "structure": {"cell": {"a": 4.963, "c": 8.836}, "sites": [["Cr", "2c", "1/3", "2/3", 0.25], ["V", "2b", 0, 0, 0], ["W", "2d", "2/3", "1/3", 0.25], ["O", "12i", 0.0104, 0.3435, 0.6306]], "relaxed_in": "r²SCAN+U (U = 1 eV on Cr, 1 eV on V and 3 eV on W)", "starting_structure": "a calculated one from the Alexandria database"}, "ground_state": {"method": "r²SCAN+U", "program": "our DFT code", "energy_above_hull_meV_per_atom": 66, "magnetic_order": "ferromagnetic"}, "run_times": {"this_property": ["Our DFT code, r²SCAN+U single point with Bader charges (18 atoms, 320 k-points, spin-polarised): 21 s on 16 vCPUs (AMD EPYC)."]}}